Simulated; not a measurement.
{"material": "amorphous SiO₂/largely crystalline HfO₂ with an oxide layer of 75% Pr and 25% P", "family": "dipole layers between amorphous silica and largely crystalline hafnia", "design": {"dopant": "Pr", "codopant": "P", "share": 25}, "added_cations_1e14_per_cm2": {"P": 1.81, "Pr": 5.44}, "method": "Learned potentials made this structure. NEP89 quenched the two films, and PET-MAD relaxed them, and then, with every mass set to 25 u, melted the middle of the stack at 5000 K, held it at 3200 K for 4.5 ps, cooled it to 1400 K in 9 ps and then to 100 K, and relaxed it. r²SCAN in our DFT code at 500 eV (PAW, Γ point, dipole correction) then relaxed it for up to 12 steps, towards 0.12 eV/Å. Atoms tagged 0 stayed where the potentials put them, and those tagged 2 moved as one body. The undoped stacks' and crystalline oxides' values were calculated beforehand in our DFT code, with the same PAW files. A threshold shift is the vacuum step of a blank, which is the same stack with a layer of HfO₂, less this stack's. The learned potential is poor for open 4f shells, so it melted La in place of Pr, and only the DFT relaxation tells the two apart. There Pr is trivalent, with its 4f electrons held in the core, so their levels are left out of the gap. In trials with P alone, no chain of bonds joined the silica to the hafnia in 3 of 16 cells. The shift of such a cell is that of two separate faces with the oxide between them, and not of a bonded gate stack.", "check_against_measurements": "This method missed its check: for six elements, differences between mean shifts were 0.32 V off, where 0.25 was allowed and predicting no change gives 0.44. That supports a large change's direction, and not its size. The other quantities are unchecked. No measured shift was compared for P. No measured shift was compared for Pr.", "limits": "There is no silicon channel, gate metal or fixed charge, and the layer was put at the interface by hand. The potentials have no explicit long-range electrostatics. PET-MAD's energies favour large dipoles more than r²SCAN's do, so it probably exaggerates differences between layers. The slab's free faces can set its gap. The melt's height is fixed by an assumed volume for each oxide, which the added thickness mostly repeats.", "note": "This is one small glass. Its step scatters from glass to glass by 0.6 to 1.2 V, depending on the layer, so only the mean of many is a prediction. A state's shares are as our DFT code divides it among the atoms, and another division would give other shares.", "caution": "Some of these results are doubtful; see the notes after them.", "zero_of_the_shifts": "The blank only adds HfO₂ to HfO₂, which should shift nothing, yet its vacuum step lies 0.26 ± 0.05 V from that of the stack with no layer, for an unknown cause. So the zero of these shifts is unsure by about that much, and those from the blank were mostly more negative than the measured ones.", "threshold_shift_of_all_cells_V": {"mean": -0.484, "standard_error": 0.085, "cells": 127, "mean_from_the_stack_with_no_layer": -0.223}, "r2SCAN": {"vacuum_step_hafnia_less_silica_eV": -1.385, "slab_gap_eV": 4.115, "highest_filled_state_shares": {"O": 0.95, "Si": 0.02, "Hf": 0.01, "P": 0.0, "Pr": 0.02}, "lowest_empty_state_shares": {"O": 0.4, "Si": 0.0, "Hf": 0.6, "P": 0.0, "Pr": 0.0}, "threshold_shift_V": 0.369, "largest_force_left_eV_per_angstrom": 0.103, "dopants": {"P": {"effective_coordination_number": 3.95, "oxygen_bond_angstrom": 1.54, "share_of_its_oxygens_on_Si": 0.0, "share_of_its_oxygens_on_Hf": 0.5}, "Pr": {"effective_coordination_number": 5.0, "oxygen_bond_angstrom": 2.399, "share_of_its_oxygens_on_Si": 0.48, "share_of_its_oxygens_on_Hf": 0.39}}, "Si_O_Si_bridges": 43, "oxygens_on_one_Si": 10, "O_O_bonds": 0}, "structure_from_the_learned_potentials": {"cell_angstrom": [10.5, 10.5, 30.0], "elements": "O Si O O O Si Si Si Si O O Si O O O O Si O O O O O O Si O Si O O O O O Si O O O O Si O O Si O O Si O Si Si O O O Si Si Si Si O Si Si O Si O O O Si Si O O O O O O O O O O Hf O O O Hf Hf Hf O O O Hf O O O O Hf Hf Hf Hf O Hf Hf O O O O O Hf Hf O O O Hf Hf Hf O O O O O O O Hf O O O O O O O Hf O O Hf Hf Hf O O Hf O O O O Hf O O O O O O Hf O O P Pr Pr O O O O O O O Pr Pr O O O Pr O O P Pr", "tags": "1001110111111100000110001101011101111010101110000101000111010000011100012222111221212111111121221122212122212222111211122112121221112211221122121111111111111111111111", "positions_angstrom": [[4.515, 3.26, 10.604], [4.524, 10.298, 6.038], [1.972, 4.996, 6.584], [3.24, 0.068, 9.94], [4.112, 6.144, 13.012], [4.817, 2.65, 12.081], [3.104, 3.962, 7.154], [1.086, 6.326, 10.2], [5.472, 9.05, 11.442], [8.811, 8.911, 11.465], [8.38, 7.058, 16.952], [8.168, 10.388, 11.413], [1.529, 0.266, 12.058], [7.143, 8.503, 15.188], [4.598, 0.019, 7.676], [3.506, 0.895, 5.375], [0.924, 6.164, 7.049], [7.426, 4.479, 6.431], [9.435, 8.549, 8.748], [1.824, 6.811, 13.864], [8.517, 4.22, 11.438], [1.912, 10.171, 6.98], [0.801, 6.593, 8.618], [9.848, 1.529, 6.382], [8.616, 0.976, 12.568], [6.908, 7.283, 16.225], [3.828, 8.836, 5.814], [8.046, 3.35, 13.779], [4.62, 3.964, 6.487], [2.423, 6.246, 11.084], [5.094, 5.735, 10.516], [9.393, 7.948, 10.308], [3.237, 8.404, 8.332], [6.367, 2.167, 12.084], [6.59, 5.288, 12.774], [2.326, 2.503, 15.013], [3.032, 0.117, 11.56], [7.57, 10.186, 7.631], [0.205, 4.968, 10.429], [2.565, 8.672, 6.858], [6.783, 1.36, 14.654], [9.697, 3.078, 6.789], [7.424, 1.894, 13.292], [5.98, 7.663, 12.035], [5.438, 6.151, 12.053], [2.15, 1.126, 6.258], [9.974, 0.565, 7.695], [9.91, 5.659, 6.665], [6.497, 2.114, 7.018], [4.732, 4.469, 9.563], [7.138, 0.727, 6.448], [8.128, 4.774, 12.932], [8.919, 4.444, 7.137], [8.658, 4.427, 8.756], [4.135, 9.626, 8.961], [9.092, 5.026, 10.174], [5.326, 8.975, 9.823], [2.494, 5.874, 12.711], [6.092, 4.233, 8.633], [4.03, 9.426, 12.11], [2.488, 2.455, 7.154], [8.942, 10.105, 8.514], [6.124, 3.7, 7.09], [1.508, 7.546, 6.375], [8.492, 1.073, 5.603], [0.375, 7.636, 10.833], [8.59, 0.376, 9.923], [8.555, 6.565, 10.242], [3.309, 4.565, 8.619], [6.03, 0.002, 5.502], [0.724, 1.404, 5.525], [4.616, 3.494, 13.403], [3.539, 2.691, 22.807], [5.289, 3.808, 23.088], [0.042, 5.218, 22.607], [5.282, 5.179, 24.557], [3.617, 4.037, 19.065], [7.053, 0.161, 20.442], [6.962, 5.374, 20.51], [7.042, 1.225, 24.198], [7.039, 10.468, 22.616], [5.288, 1.278, 20.566], [1.788, 10.429, 24.57], [5.294, 2.685, 19.086], [7.036, 7.942, 22.799], [8.896, 9.276, 20.686], [10.474, 3.963, 19.13], [1.589, 1.412, 20.61], [1.909, 7.909, 18.859], [3.485, 0.13, 20.476], [0.02, 5.556, 20.459], [1.876, 2.975, 19.326], [3.527, 5.219, 22.607], [8.702, 2.798, 19.393], [8.792, 3.807, 23.091], [8.786, 5.181, 24.558], [0.745, 4.454, 15.535], [5.324, 4.029, 20.932], [8.794, 10.429, 24.568], [5.289, 10.43, 24.571], [5.286, 9.06, 23.098], [3.58, 5.472, 20.493], [3.536, 10.467, 22.614], [1.759, 9.322, 20.914], [0.041, 2.692, 22.809], [3.532, 6.47, 24.192], [1.789, 3.809, 23.095], [0.057, 0.113, 20.554], [0.041, 10.469, 22.61], [0.035, 7.943, 22.802], [5.293, 2.372, 24.618], [1.781, 7.622, 24.622], [8.845, 1.344, 20.782], [5.242, 6.598, 20.816], [5.228, 9.311, 20.934], [3.54, 1.222, 24.198], [7.156, 1.483, 18.842], [6.894, 6.742, 19.02], [4.235, 9.764, 15.708], [1.792, 2.371, 24.625], [5.287, 7.619, 24.62], [3.559, 9.363, 18.864], [3.385, 1.526, 18.957], [7.034, 6.472, 24.187], [9.046, 9.721, 17.473], [7.032, 5.218, 22.603], [5.26, 7.99, 19.26], [8.787, 9.06, 23.094], [0.041, 1.22, 24.198], [0.744, 9.785, 18.618], [9.112, 5.768, 13.685], [8.57, 7.854, 18.961], [7.043, 2.693, 22.804], [8.782, 7.622, 24.619], [8.699, 4.05, 20.984], [1.822, 4.135, 20.976], [1.785, 9.06, 23.095], [3.534, 7.942, 22.808], [1.844, 7.673, 16.826], [5.108, 2.171, 17.081], [1.786, 5.18, 24.569], [8.79, 2.372, 24.625], [8.753, 6.543, 20.601], [0.035, 6.474, 24.192], [7.041, 3.978, 18.954], [1.851, 3.048, 17.279], [10.31, 0.049, 17.588], [2.987, 0.706, 16.738], [6.517, 10.312, 16.415], [10.096, 1.338, 18.478], [3.651, 1.508, 12.181], [1.802, 6.58, 20.497], [3.639, 6.781, 18.805], [5.664, 7.964, 17.15], [6.132, 5.973, 15.664], [1.956, 4.356, 12.768], [3.773, 7.434, 15.574], [10.436, 6.632, 15.348], [6.592, 10.166, 11.712], [3.258, 4.7, 15.909], [0.542, 0.349, 16.315], [5.554, 3.755, 15.373], [6.914, 9.31, 18.957], [10.48, 7.071, 18.857], [2.05, 3.759, 15.921], [1.178, 2.351, 12.982]]}, "structure_after_r2SCAN": {"cell_angstrom": [10.5, 10.5, 30.0], "elements": "O Si O O O Si Si Si Si O O Si O O O O Si O O O O O O Si O Si O O O O O Si O O O O Si O O Si O O Si O Si Si O O O Si Si Si Si O Si Si O Si O O O Si Si O O O O O O O O O O Hf O O O Hf Hf Hf O O O Hf O O O O Hf Hf Hf Hf O Hf Hf O O O O O Hf Hf O O O Hf Hf Hf O O O O O O O Hf O O O O O O O Hf O O Hf Hf Hf O O Hf O O O O Hf O O O O O O Hf O O P Pr Pr O O O O O O O Pr Pr O O O Pr O O P Pr", "tags": "1001110111111100000110001101011101111010101110000101000111010000011100012222111221212111111121221122212122212222111211122112121221112211221122121111111111111111111111", "positions_angstrom": [[4.529, 3.3, 10.597], [4.524, 10.298, 6.038], [1.972, 4.996, 6.584], [3.189, 0.047, 9.893], [4.081, 5.99, 12.931], [4.765, 2.588, 12.031], [3.104, 3.962, 7.154], [1.077, 6.292, 10.184], [5.436, 9.027, 11.449], [8.832, 8.866, 11.458], [8.215, 6.434, 16.667], [8.167, 10.322, 11.404], [1.462, 0.172, 11.988], [7.014, 7.996, 14.936], [4.598, 0.019, 7.676], [3.506, 0.895, 5.375], [0.924, 6.164, 7.049], [7.426, 4.479, 6.431], [9.435, 8.549, 8.748], [1.748, 6.382, 13.787], [8.565, 4.039, 11.402], [1.912, 10.171, 6.98], [0.801, 6.593, 8.618], [9.848, 1.529, 6.382], [8.613, 0.943, 12.534], [6.772, 6.754, 15.921], [3.828, 8.836, 5.814], [7.822, 3.225, 13.754], [4.62, 3.964, 6.487], [2.426, 6.178, 11.025], [5.029, 5.814, 10.403], [9.4, 7.906, 10.297], [3.237, 8.404, 8.332], [6.296, 2.022, 11.988], [6.569, 5.194, 12.503], [2.26, 1.938, 14.706], [2.974, 0.088, 11.508], [7.57, 10.186, 7.631], [0.205, 4.932, 10.415], [2.565, 8.672, 6.858], [6.708, 1.095, 14.559], [9.697, 3.078, 6.789], [7.316, 1.743, 13.222], [5.894, 7.628, 12.041], [5.394, 6.114, 11.955], [2.15, 1.126, 6.258], [9.974, 0.565, 7.695], [9.91, 5.659, 6.665], [6.497, 2.114, 7.018], [4.724, 4.486, 9.536], [7.138, 0.727, 6.448], [8.022, 4.605, 12.852], [8.919, 4.444, 7.137], [8.658, 4.427, 8.756], [4.135, 9.626, 8.961], [9.092, 4.968, 10.191], [5.338, 9.007, 9.824], [2.49, 5.604, 12.574], [6.092, 4.233, 8.633], [3.99, 9.424, 12.074], [2.488, 2.455, 7.154], [8.942, 10.105, 8.514], [6.124, 3.7, 7.09], [1.508, 7.546, 6.375], [8.492, 1.073, 5.603], [0.382, 7.601, 10.826], [8.577, 0.353, 9.928], [8.567, 6.512, 10.278], [3.309, 4.565, 8.619], [6.03, 0.002, 5.502], [0.724, 1.404, 5.525], [4.657, 3.376, 13.392], [3.3, 1.902, 22.478], [5.05, 3.019, 22.759], [-0.197, 4.429, 22.278], [5.043, 4.39, 24.228], [3.363, 3.264, 18.762], [6.829, -0.589, 20.144], [6.734, 4.606, 20.171], [6.803, 0.436, 23.869], [6.801, 9.679, 22.287], [5.036, 0.5, 20.249], [1.549, 9.64, 24.241], [5.03, 1.913, 18.804], [6.797, 7.153, 22.47], [8.687, 8.51, 20.419], [10.221, 3.235, 18.798], [1.355, 0.649, 20.33], [1.715, 7.199, 18.613], [3.238, -0.633, 20.153], [-0.192, 4.801, 20.133], [1.61, 2.206, 19.005], [3.288, 4.43, 22.278], [8.459, 2.05, 19.049], [8.554, 3.018, 22.762], [8.547, 4.392, 24.229], [0.654, 3.812, 15.114], [5.098, 3.246, 20.601], [8.555, 9.64, 24.239], [5.05, 9.64, 24.242], [5.048, 8.27, 22.769], [3.354, 4.711, 20.169], [3.297, 9.678, 22.285], [1.529, 8.538, 20.584], [-0.198, 1.903, 22.48], [3.294, 5.681, 23.863], [1.551, 3.02, 22.766], [-0.181, -0.631, 20.248], [-0.198, 9.68, 22.281], [-0.204, 7.154, 22.473], [5.054, 1.583, 24.289], [1.543, 6.833, 24.293], [8.616, 0.59, 20.439], [5.033, 5.816, 20.502], [5.003, 8.54, 20.629], [3.302, 0.433, 23.869], [6.909, 0.722, 18.521], [6.688, 5.985, 18.696], [4.139, 9.172, 15.43], [1.553, 1.582, 24.296], [5.048, 6.83, 24.291], [3.362, 8.612, 18.572], [3.104, 0.756, 18.626], [6.795, 5.683, 23.858], [8.824, 9.07, 17.186], [6.793, 4.429, 22.274], [5.059, 7.245, 18.96], [8.548, 8.271, 22.765], [-0.198, 0.432, 23.869], [0.509, 9.063, 18.342], [9.041, 5.551, 13.592], [8.36, 7.11, 18.683], [6.804, 1.904, 22.475], [8.544, 6.833, 24.29], [8.436, 3.264, 20.648], [1.568, 3.363, 20.649], [1.546, 8.271, 22.766], [3.296, 7.154, 22.479], [1.703, 7.088, 16.599], [4.853, 1.426, 16.814], [1.547, 4.391, 24.24], [8.552, 1.583, 24.296], [8.535, 5.769, 20.283], [-0.204, 5.685, 23.863], [6.785, 3.225, 18.576], [1.594, 2.389, 16.958], [10.118, -0.656, 17.292], [2.774, 0.106, 16.345], [6.318, 9.785, 16.15], [9.923, 0.66, 18.152], [3.58, 1.483, 12.075], [1.584, 5.812, 20.206], [3.433, 6.038, 18.514], [5.529, 7.383, 16.891], [5.963, 5.471, 15.365], [2.091, 4.067, 12.471], [3.688, 6.864, 15.336], [10.395, 6.088, 15.324], [6.616, 10.069, 11.77], [3.109, 4.097, 15.793], [0.378, -0.386, 16.032], [5.474, 3.238, 15.395], [6.744, 8.556, 18.709], [10.285, 6.319, 18.526], [1.931, 3.145, 15.654], [0.936, 2.249, 12.778]]}, "notes_on_the_results": {"known_limit": "Where our DFT code holds a lanthanide's 4f shell in the core, it uses pslibrary's PAW files with an added f projector. That projector was set by agreement with VASP, so a repeat in VASP isn't wholly independent. "}, "run_times": ["melt and quench of 2 cells with the learned potential PET-MAD, 64 runs (166 atoms): 2,110 to 5,185 s each on 4 vCPUs (AMD EPYC, Intel Xeon).", "r²SCAN relaxation in our DFT code, 127 runs (166 atoms): 153 to 1,042 s each on 16 vCPUs (AMD EPYC, Intel Xeon).", "HSE06 single point in our DFT code, 4 runs (166 atoms): 473 to 722 s each on 16 vCPUs (AMD EPYC)."]}